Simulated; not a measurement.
{"formula": "SrBiFeO4", "space_group": "P2_1/m", "property": "refractive index and optical absorption", "method": {"name": "r²SCAN+U by independent particles, moved to HSE06's gap, without excitons, local fields, phonons or spin–orbit coupling", "program": "dft", "known_error": "We have no test on magnets, and in our tests on 54 other crystals with direct gaps over 1.2 eV, it missed the refractive index measured below the gap by 3% on average."}, "notes": ["In a magnet one shift for all transitions is crude, and those within an ion's own shell, which colour many such crystals, are missing. If p, d or f levels of Bi form a band edge, spin–orbit coupling mixes them, which can brighten a weak or forbidden transition, though not one that parity forbids, and can shrink the spread between polarisations.", "Spin–orbit coupling, which is left out, narrows the band gap by an estimated 0.15 eV, and may move the onsets by as much.", "The onsets share the error of HSE06's gap. In our tests on 44 magnetic insulators of 3d metals, HSE06 missed the measured gap, mostly an edge of absorption, by 0.7 eV on average, and was usually too wide.", "The remaining notes are on the crystal's structure and ground state.", "In our tests on oxides, the gap in r²SCAN with a U missed measured ones by 0.5 eV on average, and was about as often too wide as too narrow.", "With spin–orbit coupling a gap in r²SCAN+U is usually too narrow, so it needn't be nearer the real one than the gap without.", "r²SCAN+U can choose the wrong magnetic order, or give one to a crystal that really has none."], "structure": {"cell": {"a": 6.15, "b": 5.893, "c": 7.201, "beta": 114.79}, "sites": [["Sr", "2e", 0.2186, 0.25, 0.4676], ["Bi", "2e", 0.3284, 0.25, 0.0424], ["Fe", "2e", 0.784, 0.25, 0.7933], ["O", "2e", -0.016, 0.25, 0.6635], ["O", "2e", 0.0016, 0.25, 0.0739], ["O", "4f", 0.4361, 0.504, 0.2728]], "relaxed_in": "r²SCAN+U (U = 2.5 eV on Fe)", "starting_structure": "a calculated one from the Alexandria database"}, "values": {"refractive_index_at_long_wavelengths": 2.0, "electronic_permittivity": 3.99, "refractive_index_at_589_nm": 2.06, "refractive_index_at_589_nm_by_polarisation": {"along b": 2.03, "nearly perpendicular to the ab plane": 2.06, "at 7° from a": 2.1}, "birefringence_at_long_wavelengths": 0.063, "birefringence_at_589_nm": 0.069, "abbe_number": 20, "onset_of_direct_absorption_at_1_per_μm_eV": 3.85, "onset_above_band_gap_eV": 0.1, "onset_of_direct_absorption_at_10_per_μm_eV": 4.26, "direct_absorption_at_589_nm_per_μm": 0, "efficiency_of_an_ideal_solar_cell_0.5_μm_thick_by_direct_absorption_percent": 0.2}, "ground_state": {"method": "r²SCAN+U", "program": "dft", "energy_above_hull_meV_per_atom": 107, "magnetic_order": "antiferromagnetic"}, "notes_on_the_results": {"notes": ["Every transition is moved up by 0.85 eV, which makes the least direct gap 3.82 eV, as in HSE06. The band gap in HSE06 is 3.74 eV, and without phonons nothing is absorbed between the two.", "The transition across r²SCAN+U's least direct gap is weak: its Kane energy 2|p|²/m is 0.07 eV, as a mean over polarisations. The first transition at that point whose mean Kane energy is 1 eV or more lies 2.21 eV higher.", "Some polarisation reaches 1 per μm at 3.82 eV, and at 3.94 eV all of them do, a spread of 0.12 eV. The first polarisation lies at 16° from a and the last perpendicular to the ab plane, 74° apart.", "Up to 11 eV, the mean ε₂, smoothed by 0.1 eV, has a peak of 5.4 at 7.0 eV."]}, "run_times": {"this_property": ["HSE06 single point with band energies (28 atoms, 18 k-points, bands at 11 k-points, spin-polarised): 1.7 min on 16 vCPUs (AMD EPYC).", "r²SCAN+U single point with independent-particle optics (28 atoms, 80 k-points, 266 bands, k·p interpolation between the k-points, spin-polarised): 2.3 min on 16 vCPUs (AMD EPYC).", "r²SCAN+U single point with independent-particle optics (28 atoms, 80 k-points, 1 k-point for the optics, 88 empty bands, spin-polarised): 46 s on 16 vCPUs (AMD EPYC).", "Together these used 76 vCPU-minutes."]}}